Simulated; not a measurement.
{"formula": "Y2Au6Zn", "space_group": "P-3m1", "property": "electric field gradients and quadrupole couplings", "method": {"name": "r²SCAN", "program": "dft", "known_error": "These runs use's own PAW data, which differ from the ground state's."}, "notes": ["The gradients are for atoms at rest. Vzz is the tensor's principal value of largest size. A coupling is the size of eQVzz/h, for the isotope's tabulated quadrupole moment Q (Stone, IAEA, INDC(NDS)-0833, 2021).", "Spin–orbit coupling is left out, which can move the gradients at and beside Au. In our tests it moved some heavy elements' by next to nothing, and Bi's in Bi₂Se₃ by over half."], "caution": "Some of these results are doubtful; see the notes after them.", "values": {"sites": {"Y": {"Vzz_1e21_V_per_m2": -2.03, "asymmetry": 0.0}, "Au": {"Vzz_1e21_V_per_m2": -8.06, "asymmetry": 0.14, "Vzz_axis": "at right angles to c", "isotope": "197Au", "quadrupole_coupling_size_MHz": 107, "highest_NQR_line_MHz": 53.5}, "Zn": {"Vzz_1e21_V_per_m2": 0.07, "asymmetry": 0.0, "isotope": "67Zn", "quadrupole_coupling_size_MHz": 0.194, "highest_NQR_line_MHz": 0.058}}}, "structure": {"cell": {"a": 6.223, "c": 5.364}, "sites": [["Y", "2d", "1/3", "2/3", 0.1783], ["Au", "6i", 0.1816, 0.8184, 0.6931], ["Zn", "1a", 0, 0, 0]], "relaxed_in": "r²SCAN", "starting_structure": "a calculated one from the Alexandria database"}, "ground_state": {"method": "r²SCAN", "program": "dft", "energy_above_hull_meV_per_atom": 67, "magnetic_order": "none"}, "notes_on_the_results": {"notes": ["Among the atoms of Au, Vzz lies along 3 different directions.", "By Löwdin's projections in the DFT code, Au's d orbitals hold 9.71 electrons, and dxy + dx²−y² − (dxz + dyz)/2 − dz² is −0.02, with z along the axis of Vzz. These counts move charge from anions to cations, so they compare only between sites with like neighbours, and to about 0.03 electron. A positive imbalance makes Vzz more positive, but uneven p orbitals, which aren't counted, often outweigh it.", "The gradient at Au is less sure than the known error says. Those of linear gold(I) were 11 to 38% too small, and those of square-planar gold(III) up to 1.9 mm/s off, most of all where the measured one is near zero.", "At Y and Zn, a coarser mesh of k-points may change the gradient by up to a quarter, or by 0.04 × 10²¹ V/m² where it is small."]}, "run_times": {"this_property": ["r²SCAN single point with electric field gradients (9 atoms, 2,535 k-points): 90 s on 4 vCPUs (Intel Xeon).", "r²SCAN single point with electric field gradients on a coarser k-mesh as a check (9 atoms, 1,200 k-points): 48 s on 4 vCPUs (Intel Xeon).", "r²SCAN single point (9 atoms, 576 k-points): 41 s on 4 vCPUs (Intel Xeon).", "Together these used 12 vCPU-minutes."]}}